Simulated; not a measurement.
{"material": "amorphous P₀.₈Ti₀.₂O₂.₄ on 4H-SiC", "family": "amorphous insulators on GaN and silicon carbide", "design": {"channel": "4H-SiC", "host": "P", "guest": "Ti", "share": 0.2, "nitrogen": 0}, "what": "one cell of amorphous P₀.₈Ti₀.₂O₂.₄", "formula": "Ti6O72P24", "method": "Quenched from the melt with the learned potential PET-MAD, which also gave the vibrations, and relaxed with its cell in r²SCAN (our DFT code). The gap with vibrations is from one snapshot, so its difference from the gap at rest is noisy. A gap is at Γ. It passes over one filled level for every 20 anions, and up to as many empty ones that are spread over fewer than ten atoms. The optical permittivity is from r²SCAN in VASP.", "check_against_measurements": {"summary": "Barriers for holes were compared with 18 photoemission values from three groups, mostly of simple oxides on GaN. A change of insulator within one group's values was 0.63 eV off, against 1.03 eV for predicting no change, but among the metal oxides alone it was hardly better than predicting no change. Barriers for electrons failed the same check (1.6 eV off, no better than no change), and oxynitrides, the interface's own dipole and the other properties are unchecked.", "properties": {"barrier for holes": {"bar": "missed, with an error in a change of 0.63 eV, where 0.5 was allowed and predicting no change gives 1.03", "least_change_taken_as_resolved": "0.65 eV"}}, "failed": {"barrier for electrons": "an error in a change of 1.63 eV, against a bar of 0.50 and 1.60 for predicting no change"}}, "known_limit": "Against 12 measured cases on GaN and SiC, ten of this method's conduction edges were within about 0.8 eV, as often high as low. MgO's was about 3 eV too low, and that of an oxide of Al and Ti 1.5 eV too high. So a change in the barrier for electrons between insulators was no better than predicting none.", "caveats": ["By our own rule, a cell is partly crystallised if its cations' strongest Bragg peak is over half a perfect crystal's. Glassy ones have 0.15 to 0.4 of it, and some lie between.", "The hybrid's gaps of these glasses can miss those of real films by about 2 eV either way. Silica's is 9.9 eV against a measured 8.9 (Afanas'ev and Stesmans, 2000), and MgO's barriers on GaN are 2.3 eV for holes and 0.1 for electrons, against a measured 1.2 and 2.8 (Supardan and colleagues, 2019)."], "quench_ps": 14.1, "partly_crystallised": false, "density_g_cm3": 2.036, "optical_permittivity_zz": 2.184, "gap_ev": {"r2scan": 3.447, "hse06": 4.773, "dielectric_dependent_pbe0": 7.765, "dielectric_dependent_pbe0_with_vibrations": 7.567}, "cations": {"P": {"anions_around": 4.0, "median_bond_angstrom": 1.562}, "Ti": {"anions_around": 5.5, "median_bond_angstrom": 1.954}}, "largest_force_left_ev_angstrom": 0.043, "structure_from_learned_potential": {"lattice_angstrom": [[12.271, 0.0, 0.0], [0.0, 12.271, 0.0], [0.0, 0.0, 12.271]], "sites_fractional": [["P", 0.5893, 0.5772, 0.7254], ["P", 0.8618, 0.0152, 0.6584], ["O", 0.1005, 0.4125, 0.334], ["O", 0.5038, 0.3549, 0.1332], ["Ti", 0.1009, 0.9858, 0.7435], ["O", 0.1282, 0.1388, 0.7913], ["O", 0.5884, 0.0792, 0.6614], ["P", 0.4455, 0.6742, 0.8938], ["O", 0.0577, 0.9195, 0.425], ["O", 0.756, 0.3833, 0.2266], ["P", 0.8148, 0.9875, 0.076], ["O", 0.9346, 0.6696, 0.72], ["O", 0.6543, 0.9736, 0.8211], ["O", 0.2923, 0.4957, 0.6935], ["Ti", 0.1744, 0.4101, 0.6339], ["P", 0.3967, 0.2932, 0.1316], ["O", 0.9249, 0.3074, 0.1384], ["O", 0.4825, 0.6527, 0.0173], ["O", 0.7623, 0.8785, 0.0396], ["O", 0.6361, 0.5556, 0.3314], ["P", 0.4902, 0.3894, 0.4369], ["O", 0.2243, 0.2662, 0.9161], ["O", 0.7881, 0.1184, 0.6648], ["O", 0.3784, 0.329, 0.4442], ["O", 0.5596, 0.3527, 0.3448], ["O", 0.4666, 0.5115, 0.4416], ["O", 0.8734, 0.4377, 0.7558], ["O", 0.1137, 0.5637, 0.1896], ["P", 0.0353, 0.2459, 0.1254], ["O", 0.6188, 0.8017, 0.7044], ["Ti", 0.0727, 0.271, 0.4046], ["P", 0.597, 0.6651, 0.0768], ["O", 0.0559, 0.7041, 0.5596], ["P", 0.5602, 0.0581, 0.7883], ["Ti", 0.6003, 0.4544, 0.2157], ["O", 0.0814, 0.2004, 0.2249], ["O", 0.8566, 0.0482, 0.9627], ["O", 0.3848, 0.1863, 0.0828], ["O", 0.2195, 0.2259, 0.3896], ["Ti", 0.8416, 0.5362, 0.6761], ["P", 0.0431, 0.5865, 0.5045], ["O", 0.9389, 0.5355, 0.5428], ["O", 0.6375, 0.5476, 0.0969], ["O", 0.8861, 0.7177, 0.9892], ["P", 0.0569, 0.5159, 0.2812], ["O", 0.0247, 0.1266, 0.4417], ["O", 0.7548, 0.0508, 0.1542], ["O", 0.6664, 0.2667, 0.6721], ["O", 0.9468, 0.9706, 0.1025], ["O", 0.7851, 0.9154, 0.673], ["P", 0.2107, 0.3661, 0.9939], ["O", 0.7794, 0.821, 0.846], ["P", 0.338, 0.2349, 0.356], ["P", 0.9822, 0.038, 0.9972], ["O", 0.0374, 0.6055, 0.3779], ["O", 0.1475, 0.5262, 0.529], ["P", 0.5162, 0.5984, 0.3452], ["O", 0.0476, 0.8436, 0.7101], ["O", 0.6011, 0.7436, 0.1647], ["P", 0.0416, 0.7205, 0.6901], ["O", 0.6743, 0.7078, 0.9738], ["O", 0.7104, 0.6002, 0.7408], ["O", 0.9435, 0.0297, 0.7465], ["O", 0.9306, 0.4847, 0.2487], ["O", 0.2494, 0.9554, 0.7723], ["O", 0.3391, 0.309, 0.248], ["O", 0.9146, 0.3037, 0.3455], ["P", 0.0345, 0.0144, 0.4914], ["O", 0.1046, 0.0234, 0.5996], ["P", 0.8738, 0.3693, 0.2508], ["O", 0.5613, 0.1533, 0.8574], ["O", 0.5401, 0.3566, 0.5513], ["O", 0.4077, 0.14, 0.3544], ["O", 0.0578, 0.985, 0.9217], ["O", 0.1087, 0.3327, 0.0652], ["O", 0.485, 0.7072, 0.3766], ["O", 0.7299, 0.4435, 0.579], ["O", 0.3343, 0.6188, 0.8816], ["O", 0.1413, 0.6733, 0.7474], ["O", 0.6772, 0.1579, 0.4899], ["P", 0.3415, 0.0054, 0.8434], ["P", 0.6979, 0.8681, 0.7589], ["P", 0.7836, 0.7701, 0.9659], ["O", 0.5314, 0.5923, 0.8384], ["O", 0.9079, 0.9993, 0.5441], ["O", 0.5306, 0.6094, 0.6281], ["O", 0.0882, 0.3181, 0.5369], ["O", 0.4535, 0.9888, 0.7756], ["O", 0.019, 0.1573, 0.0302], ["O", 0.5893, 0.4385, 0.731], ["P", 0.6376, 0.3844, 0.6292], ["P", 0.229, 0.2076, 0.7997], ["O", 0.2479, 0.2846, 0.7082], ["O", 0.3316, 0.1352, 0.8125], ["P", 0.677, 0.1559, 0.6072], ["O", 0.4706, 0.5378, 0.2413], ["Ti", 0.2197, 0.5526, 0.8004], ["O", 0.454, 0.7874, 0.8606], ["O", 0.1012, 0.4569, 0.7416], ["O", 0.3433, 0.9834, 0.9586], ["O", 0.3114, 0.3795, 0.0655], ["O", 0.1857, 0.4677, 0.9353]]}, "structure_after_r2scan": {"lattice_angstrom": [[11.987, -0.482, 0.119], [-0.482, 12.587, -0.314], [0.119, -0.314, 11.826]], "sites_fractional": [["P", 0.5938, 0.5681, 0.718], ["P", 0.8406, 0.0063, 0.6399], ["O", 0.1189, 0.4164, 0.3323], ["O", 0.5263, 0.3462, 0.1276], ["Ti", 0.0884, 0.9935, 0.7246], ["O", 0.1278, 0.1496, 0.7639], ["O", 0.5687, 0.0814, 0.6717], ["P", 0.4738, 0.6824, 0.9159], ["O", 0.035, 0.9551, 0.3693], ["O", 0.7641, 0.3978, 0.2364], ["P", 0.7971, 0.0034, 0.0718], ["O", 0.945, 0.6662, 0.7281], ["O", 0.6394, 0.9669, 0.8167], ["O", 0.3072, 0.5201, 0.7144], ["Ti", 0.1865, 0.4261, 0.6448], ["P", 0.4128, 0.2839, 0.1202], ["O", 0.9239, 0.3133, 0.1393], ["O", 0.5081, 0.636, 0.0324], ["O", 0.7431, 0.891, 0.0327], ["O", 0.6051, 0.5464, 0.3622], ["P", 0.4915, 0.3449, 0.439], ["O", 0.2186, 0.2715, 0.9131], ["O", 0.7751, 0.1091, 0.6537], ["O", 0.4075, 0.2452, 0.4405], ["O", 0.5771, 0.3377, 0.3473], ["O", 0.4281, 0.4467, 0.4417], ["O", 0.8697, 0.4484, 0.7643], ["O", 0.1479, 0.5578, 0.1819], ["P", 0.033, 0.2541, 0.1244], ["O", 0.5839, 0.7928, 0.6888], ["Ti", 0.0704, 0.2818, 0.4085], ["P", 0.6234, 0.6621, 0.0972], ["O", 0.0806, 0.7055, 0.5686], ["P", 0.5555, 0.0566, 0.8045], ["Ti", 0.607, 0.4509, 0.2292], ["O", 0.0696, 0.205, 0.2246], ["O", 0.8418, 0.0587, 0.953], ["O", 0.3982, 0.1854, 0.0521], ["O", 0.2139, 0.2333, 0.3885], ["Ti", 0.8506, 0.5359, 0.6741], ["P", 0.0707, 0.5892, 0.5092], ["O", 0.96, 0.533, 0.5408], ["O", 0.659, 0.5513, 0.1221], ["O", 0.9067, 0.7856, 0.9609], ["P", 0.0866, 0.5166, 0.2789], ["O", 0.0046, 0.1453, 0.4526], ["O", 0.7346, 0.0647, 0.1528], ["O", 0.6714, 0.2631, 0.6799], ["O", 0.9318, 0.9946, 0.0972], ["O", 0.756, 0.9083, 0.6542], ["P", 0.2255, 0.37, 0.9991], ["O", 0.7504, 0.8157, 0.8319], ["P", 0.3233, 0.1976, 0.3385], ["P", 0.9701, 0.0531, 0.9855], ["O", 0.0757, 0.6086, 0.3794], ["O", 0.1738, 0.5363, 0.5387], ["P", 0.475, 0.5541, 0.3643], ["O", 0.0496, 0.8457, 0.7164], ["O", 0.6245, 0.7451, 0.1863], ["P", 0.0552, 0.7255, 0.7031], ["O", 0.709, 0.6948, 0.9907], ["O", 0.7165, 0.6074, 0.7265], ["O", 0.9264, 0.0204, 0.7292], ["O", 0.9535, 0.4902, 0.2504], ["O", 0.2397, 0.9726, 0.7481], ["O", 0.3583, 0.283, 0.2448], ["O", 0.9156, 0.3195, 0.3542], ["P", 0.0141, 0.0269, 0.4653], ["O", 0.0868, 0.0142, 0.5733], ["P", 0.8826, 0.38, 0.2559], ["O", 0.5792, 0.1473, 0.8816], ["O", 0.5394, 0.3394, 0.5617], ["O", 0.3377, 0.0872, 0.3081], ["O", 0.0458, 0.0033, 0.9044], ["O", 0.1184, 0.3421, 0.0751], ["O", 0.4179, 0.6454, 0.4052], ["O", 0.7385, 0.4309, 0.5755], ["O", 0.3489, 0.6541, 0.9042], ["O", 0.1532, 0.6905, 0.7678], ["O", 0.6516, 0.1535, 0.4883], ["P", 0.3171, 0.0251, 0.841], ["P", 0.6678, 0.8601, 0.7487], ["P", 0.7872, 0.7918, 0.9563], ["O", 0.532, 0.5984, 0.8315], ["O", 0.8852, 0.9911, 0.5189], ["O", 0.534, 0.5723, 0.6133], ["O", 0.0919, 0.3351, 0.5459], ["O", 0.4388, 0.9919, 0.8024], ["O", 0.0138, 0.1728, 0.0181], ["O", 0.5997, 0.4355, 0.7415], ["P", 0.6439, 0.3744, 0.6356], ["P", 0.2326, 0.2195, 0.788], ["O", 0.2631, 0.3042, 0.7072], ["O", 0.333, 0.1494, 0.8017], ["P", 0.6633, 0.1517, 0.6091], ["O", 0.4571, 0.501, 0.2434], ["Ti", 0.2299, 0.5744, 0.822], ["O", 0.5179, 0.7932, 0.908], ["O", 0.109, 0.4723, 0.7565], ["O", 0.2848, 0.0094, 0.9572], ["O", 0.3301, 0.3719, 0.0702], ["O", 0.2167, 0.4725, 0.9474]]}, "run_times": ["r²SCAN and HSE06 on the channel's crystal in our DFT code (8 atoms): 8 s on 16 vCPUs (Intel Xeon).", "melt, quench and vibrations of the glass with PET-MAD, 6 runs (102 atoms): 965 to 1,821 s each on 4 vCPUs (AMD EPYC, Intel Xeon).", "r²SCAN relaxation of the glass in our DFT code, 6 runs (102 atoms): 288 to 1,166 s each on 16 vCPUs (AMD EPYC, Intel Xeon).", "levels of the glass in our DFT code, once with HSE06 and twice with dielectric-dependent PBE0, 6 runs (102 atoms): 188 to 646 s each on 16 vCPUs (AMD EPYC, Intel Xeon).", "melt and quench of the insulator on the channel with PET-MAD, 10 runs (282 atoms): 1,175 to 1,915 s each on 16 vCPUs (AMD EPYC).", "r²SCAN relaxation of the stack in our DFT code, 10 runs (378 atoms): 286 to 850 s each on 16 vCPUs (AMD EPYC, Intel Xeon)."]}